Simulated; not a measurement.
{"formula": "AlTe", "space_group": "P-6m2", "property": "electric field gradients and quadrupole couplings", "method": {"name": "r²SCAN+rVV10", "program": "dft", "known_error": "In our tests on 74 crystals, 83 quadrupole couplings of various elements lay typically 10% from the measured ones, and within 25% four times in five, though small ones can be far off."}, "notes": ["The gradients are for atoms at rest. Vzz is the tensor's principal value of largest size. A coupling is the size of eQVzz/h, for the isotope's tabulated quadrupole moment Q (Stone, IAEA, INDC(NDS)-0833, 2021). A site's number counts its element's sites in the structure's order.", "Spin–orbit coupling is left out, which can move the gradients at and beside Te. In our tests it moved some heavy elements' by next to nothing, and Bi's in Bi₂Se₃ by over half.", "The remaining notes are on the crystal's structure and ground state.", "Without spin–orbit coupling, a narrow gap in r²SCAN+rVV10 of a compound of Sb, Te, Hg or Tl can be too wide as well as too narrow."], "structure": {"cell": {"a": 4.082, "c": 17.347}, "sites": [["Al", "2g", 0, 0, 0.0739], ["Al", "2h", "1/3", "2/3", 0.4261], ["Te", "2g", 0, 0, 0.3532], ["Te", "2i", "2/3", "1/3", 0.1469]], "relaxed_in": "r²SCAN+rVV10", "starting_structure": "a calculated one from the Alexandria database"}, "values": {"sites": {"Al1": {"Vzz_1e21_V_per_m2": -3.36, "asymmetry": 0.0, "Vzz_axis": "along c (towards a neighbouring Al)", "isotope": "27Al", "quadrupole_coupling_size_MHz": 11.9, "highest_NQR_line_MHz": 3.57}, "Al2": {"Vzz_1e21_V_per_m2": -3.36, "asymmetry": 0.0, "Vzz_axis": "along c (towards a neighbouring Al)", "isotope": "27Al", "quadrupole_coupling_size_MHz": 11.9, "highest_NQR_line_MHz": 3.58}, "Te1": {"Vzz_1e21_V_per_m2": -13.6, "asymmetry": 0.0}, "Te2": {"Vzz_1e21_V_per_m2": -13.5, "asymmetry": 0.0}}}, "ground_state": {"method": "r²SCAN+rVV10", "program": "dft", "energy_above_hull_meV_per_atom": 2, "magnetic_order": "none"}, "notes_on_the_results": {"notes": ["By Löwdin's projections, Al1's p orbital along the axis of Vzz holds 0.79 electrons, and the two across it 0.55 each on average; Al2's p orbital along the axis of Vzz holds 0.79 electrons, and the two across it 0.55 each on average. These counts move charge from anions to cations, so they compare only between sites with like neighbours, and to about 0.03 electron. In our tests such counts followed large changes of a gradient, but not always those of about 10%."]}, "run_times": {"this_property": ["r²SCAN+rVV10 single point with electric field gradients (8 atoms, 243 k-points): 13 s on 4 vCPUs (AMD EPYC).", "r²SCAN+rVV10 single point (8 atoms, 243 k-points): 17 s on 4 vCPUs (AMD EPYC).", "Together these used 2.0 vCPU-minutes."]}}